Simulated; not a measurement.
{"formula": "La6SnBi2Te3", "space_group": "C2/m", "property": "plasma frequency and Fermi velocity", "method": {"name": "r²SCAN+rVV10", "program": "The DFT code and BoltzTraP2 26.3.1", "known_error": "In our tests on 28 metals, its plasma frequencies missed the measured ones by 13% in the median and were mostly too high, most of all in the magnets Fe and FeSn, at 1.7 and 2.6 times the measured."}, "notes": ["BoltzTraP2 interpolated the bands from 1132 irreducible k-points. The sums over the Fermi surface are at 300 K, without spin–orbit coupling. The plasma frequency is Drude's, unscreened. All electrons are taken to have one mean free path λ, which isn't calculated. Correlations that make electrons heavier are left out."], "values": {"plasma_frequency_eV": 3.2, "rms_fermi_velocity_1e5_m_per_s": 6.13, "resistivity_times_mean_free_path_1e-16_ohm_m2": 30.1, "lowest_plasma_frequency_eV": 3.19, "highest_plasma_frequency_eV": 3.23, "resistivity_times_mean_free_path_along_best_axis_1e-16_ohm_m2": 29.4, "resistivity_times_mean_free_path_along_worst_axis_1e-16_ohm_m2": 30.8}, "structure": {"cell": {"a": 20.144, "b": 4.632, "c": 9.252, "beta": 102.93}, "sites": [["La", "4i", 0.1629, 0, 0.0829], ["La", "4i", 0.167, 0, 0.582], ["La", "4i", 0.5001, 0, 0.2411], ["Sn", "2a", 0, 0, 0], ["Bi", "4i", 0.333, 0, 0.6656], ["Te", "2c", 0, 0, 0.5], ["Te", "4i", 0.332, 0, 0.1666]], "relaxed_in": "r²SCAN+rVV10", "starting_structure": "a calculated one from the Alexandria database"}, "ground_state": {"method": "r²SCAN+rVV10", "program": "dft", "energy_above_hull_meV_per_atom": 9, "magnetic_order": "none"}, "notes_on_the_results": {"notes": ["The plasma frequency is 3.23 eV along b and 3.19 across that direction, with a root mean square of 3.20. On their own k-mesh, these sums have 0.37 states per eV and atom at the Fermi level.", "The resistivity times λ is 29.4 × 10⁻¹⁶ Ω m² along b, 30.1 at 14° from the normal to the ab plane and 30.8 at 14° from a, with a harmonic mean of 30.1."]}, "run_times": {"this_property": ["r²SCAN+rVV10 single point with band energies, 7 runs (12 atoms, 120 k-points): from 20 s (bands at 58 k-points) to 91 s (bands at 1,132 k-points) on 16 vCPUs (AMD EPYC), summing to 5.6 min.", "BoltzTraP2, band interpolation and Boltzmann transport, 4 runs (12 atoms, 4 bands): from 3 s (58 irreducible k-points) to 7 s (1,132 irreducible k-points) on 4 vCPUs (AMD EPYC), summing to 17 s.", "Together these used 91 vCPU-minutes."]}}